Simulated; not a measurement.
{"formula": "CeO2", "space_group": "Fm-3m", "property": "relaxed structure and ground state", "method": {"name": "r²SCAN+D3", "program": "dft", "in_general": "The crystal is relaxed with density functional theory in a plane-wave PAW code, using r²SCAN+D3, with spin. That is r²SCAN, a meta-GGA functional, with the D3(BJ) correction for dispersion forces. DFT starts from a learned potential's guess (PET-MAD or PET-OMat) where that lies near the starting structure, and from the starting structure too where the guess goes far. A few collinear magnetic orders are tried wherever a moment survives, and the relaxation keeps the starting symmetry unless such an order lowers it. All this is at 0 K, for perfectly ordered crystals, without zero-point energy, spin–orbit coupling or a Hubbard U. D3 adds an attraction between pairs of atoms, whose strength goes by their elements and their numbers of neighbours. It is used with Becke–Johnson damping and without its three-body term. D4 has one, but its pair terms differ too, since they depend on charges and have other fitted numbers. In the binding between layers, chains or molecules, that difference outweighed the triples in about half of 38 crystals that we compared. For some elements the pairs' strength can change abruptly with the number of neighbours, which put steps of up to 75 meV per atom in the energies of their measured crystals as we scaled the cells. Such steps turned up with Cr, Mn, Fe, Co, Ni, Ge, Mo, Tc, Ru, Pd, In, Sn, W, Re, Tl and Pb, though seldom with some of them."}, "structure": {"cell": {"a": 5.424}, "sites": [["Ce", "4a", 0, 0, 0], ["O", "8c", 0.25, 0.25, 0.25]], "relaxed_in": "r²SCAN+D3", "starting_structure": "a measured one from the Crystallography Open Database", "before_relaxation": {"space_group": "Fm-3m", "cell": {"a": 5.41}, "sites": [["Ce", "4a", 0, 0, 0], ["O", "8c", 0.25, 0.25, 0.25]]}}, "values": {"volume_Å3_per_atom": 13.3, "density_g_per_cm3": 7.16, "formation_energy_eV_per_atom": -3.744, "band_gap_eV": 2.22, "least_direct_gap_eV": 2.32, "magnetic_order": "none"}, "measured": ["Measured at 295 K: a = 5.410 Å (Artini et al., Inorganic Chemistry, 2015; COD 4343161). The relaxed volume is 0.8% larger."], "notes_on_the_results": {"notes": ["Relaxed CeO₂: space group Fm-3m, 3 atoms in the primitive cell, 13.30 Å³ per atom, 7.16 g/cm³", "Neighbours: Ce has 8 O at 2.35 Å [CeO₈ cube]. O has 4 Ce at 2.35 Å. The shortest Ce–Ce distance is 3.84 Å.", "Formation energy: −3.744 eV per atom, from fcc Ce (space group Fm-3m) and O₂ molecules.", "Magnetism: no moments survive from a start with parallel spins.", "Band gap (r²SCAN+D3): 2.22 eV, indirect, from a point near k = (0.53, 0.53, 0) to L. The least direct gap is 2.32 eV, at a point near k = (0.56, 0.56, 0). Here k is in the reciprocal axes of the conventional cell."]}, "run_times": {"this_calculation": ["r²SCAN+D3 single point, 2 runs (3 atoms): 6 s (1,024 k-points) and 11 s (6×6×6 k-mesh, spin-polarised) on 4 vCPUs (Intel Xeon).", "r²SCAN+D3 relaxation (3 atoms, 6×6×6 k-mesh, 4 steps): 9 s on 4 vCPUs (Intel Xeon).", "r²SCAN+D3 single point with band energies, 2 runs (3 atoms, 6×6×6 k-mesh): 2 s (bands at 69 k-points) and 4 s (bands at 22 k-points) on 4 vCPUs (Intel Xeon).", "s-dftd3, D3 dispersion energies at several volumes (3 atoms): 1 s on 4 vCPUs (AMD EPYC).", "Together these used 2.2 vCPU-minutes."]}}